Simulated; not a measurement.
{"formula": "Ba2CoRuO6", "space_group": "C2/m", "property": "infrared spectrum", "method": {"name": "r²SCAN+U (U = 2.3 eV on Co), from the harmonic vibrations at Γ and the Born charges, with those charges from Berry phases, and with the electronic permittivity in HSE06", "program": "dft", "known_error": "In our tests of r²SCAN on 200 measured infrared and Raman lines of 41 crystals, half of the frequencies were within 1.6% and nine in ten within 7%, soft ones worst, but no intensity was compared with a measurement; none of those tests was on a magnet."}, "notes": ["In our tests HSE06's electronic permittivity was 5% below the measured one in MnO, and 7 to 25% below PBEsol+U's in four oxides.", "By symmetry, the optical modes are 16Ag + 11Bg, seen in Raman spectra alone; and 12Au + 18Bu, seen in infrared spectra alone.", "Only a few kinds of bond are examined in naming a mode's motion, so it may also stretch others.", "The lines are at their harmonic, transverse frequencies. Stability away from Γ wasn't calculated. Intensities are areas, averaged over directions and for a mole of the formula as it's written. A relative one has the largest as 100, and is null where symmetry forbids the line. Brackets give the direction of the field that is absorbed. Only the main shares of the kinetic energy are given.", "The remaining notes are on the crystal's structure and ground state.", "r²SCAN+U can choose the wrong magnetic order, or give one to a crystal that really has none.", "With a U, an order of the d orbitals can distort a crystal far more than it really does."], "caution": "The crystal's structure or ground state is in some doubt; see the notes after the results.", "values": {"infrared_active_lines": 30, "strongest_line_cm-1": 497, "its_intensity_km_per_mol": 1937, "total_intensity_km_per_mol": 10591, "highest_polar_longitudinal_frequency_cm-1": 715, "lines": [{"frequency_cm-1": 73, "symmetry": "Ag", "relative_intensity": null, "raman_active": true, "kinetic_energy": "Ba 59%, O 24%, Ru 17%"}, {"frequency_cm-1": 82, "symmetry": "Bg", "relative_intensity": null, "raman_active": true, "kinetic_energy": "Ba 65%, Ru 18%, O 17%"}, {"frequency_cm-1": 84, "symmetry": "Bu (⊥ b)", "relative_intensity": 9, "raman_active": false, "kinetic_energy": "Ba 75%"}, {"frequency_cm-1": 86, "symmetry": "Au (∥ b)", "relative_intensity": 0, "raman_active": false, "kinetic_energy": "Ba 81%"}, {"frequency_cm-1": 87, "symmetry": "Ag", "relative_intensity": null, "raman_active": true, "kinetic_energy": "Ba 99%"}, {"frequency_cm-1": 94, "symmetry": "Bu (⊥ b)", "relative_intensity": 0, "raman_active": false, "kinetic_energy": "Ba 86%"}, {"frequency_cm-1": 99, "symmetry": "Ag", "relative_intensity": null, "raman_active": true, "kinetic_energy": "Ba 97%"}, {"frequency_cm-1": 108, "symmetry": "Bu (⊥ b)", "relative_intensity": 4, "raman_active": false, "kinetic_energy": "Ba 69%"}, {"frequency_cm-1": 111, "symmetry": "Bg", "relative_intensity": null, "raman_active": true, "kinetic_energy": "Ba 92%"}, {"frequency_cm-1": 118, "symmetry": "Ag", "relative_intensity": null, "raman_active": true, "kinetic_energy": "Ba 95%"}, {"frequency_cm-1": 135, "symmetry": "Bu (⊥ b)", "relative_intensity": 15, "raman_active": false, "kinetic_energy": "Ba 50%, O 21%, Ru 19%"}, {"frequency_cm-1": 136, "symmetry": "Au (∥ b)", "relative_intensity": 20, "raman_active": false, "kinetic_energy": "Ba 45%, O 25%, Ru 16%"}, {"frequency_cm-1": 137, "symmetry": "Bg", "relative_intensity": null, "raman_active": true, "kinetic_energy": "O 43%, Ba 40%, Ru 17%"}, {"frequency_cm-1": 138, "symmetry": "Ag", "relative_intensity": null, "raman_active": true, "kinetic_energy": "Ba 47%, O 40%"}, {"frequency_cm-1": 141, "symmetry": "Bg", "relative_intensity": null, "raman_active": true, "kinetic_energy": "O 99%"}, {"frequency_cm-1": 156, "symmetry": "Au (∥ b)", "relative_intensity": 0, "raman_active": false, "kinetic_energy": "O 39%, Co 36%, Ba 21%"}, {"frequency_cm-1": 161, "symmetry": "Bu (⊥ b)", "relative_intensity": 4, "raman_active": false, "kinetic_energy": "O 47%, Co 39%"}, {"frequency_cm-1": 197, "symmetry": "Bu (⊥ b)", "relative_intensity": 24, "raman_active": false, "kinetic_energy": "Co 77%, O 19%"}, {"frequency_cm-1": 211, "symmetry": "Ag", "relative_intensity": null, "raman_active": true, "kinetic_energy": "O 54%, Ru 43%"}, {"frequency_cm-1": 215, "symmetry": "Au (∥ b)", "relative_intensity": 17, "raman_active": false, "kinetic_energy": "Co 68%, O 26%"}, {"frequency_cm-1": 217, "symmetry": "Bg", "relative_intensity": null, "raman_active": true, "kinetic_energy": "O 74%, Ru 24%"}, {"frequency_cm-1": 228, "symmetry": "Ag", "relative_intensity": null, "raman_active": true, "kinetic_energy": "Ru 59%, O 40%"}, {"frequency_cm-1": 228, "symmetry": "Au (∥ b)", "relative_intensity": 0, "raman_active": false, "kinetic_energy": "O 98%"}, {"frequency_cm-1": 237, "symmetry": "Bg", "relative_intensity": null, "raman_active": true, "kinetic_energy": "O 100%"}, {"frequency_cm-1": 267, "symmetry": "Bu (⊥ b)", "relative_intensity": 16, "raman_active": false, "kinetic_energy": "O 55%, Co 40%"}, {"frequency_cm-1": 285, "symmetry": "Au (∥ b)", "relative_intensity": 0, "raman_active": false, "kinetic_energy": "O 77%"}, {"frequency_cm-1": 296, "symmetry": "Bu (⊥ b)", "relative_intensity": 2, "raman_active": false, "kinetic_energy": "Co 45%, O 30%, Ru 25%"}, {"frequency_cm-1": 296, "symmetry": "Au (∥ b)", "relative_intensity": 4, "raman_active": false, "kinetic_energy": "O 84%"}, {"frequency_cm-1": 318, "symmetry": "Au (∥ b)", "relative_intensity": 14, "raman_active": false, "kinetic_energy": "O 79%, Ru 17%"}, {"frequency_cm-1": 320, "symmetry": "Bu (⊥ b)", "relative_intensity": 34, "raman_active": false, "kinetic_energy": "O 75%, Ru 18%"}, {"frequency_cm-1": 334, "symmetry": "Bu (⊥ b)", "relative_intensity": 63, "raman_active": false, "kinetic_energy": "O 69%, Ru 23%"}, {"frequency_cm-1": 351, "symmetry": "Ag", "relative_intensity": null, "raman_active": true, "kinetic_energy": "O 96%"}, {"frequency_cm-1": 358, "symmetry": "Bg", "relative_intensity": null, "raman_active": true, "kinetic_energy": "O 86%"}, {"frequency_cm-1": 364, "symmetry": "Bu (⊥ b)", "relative_intensity": 2, "raman_active": false, "kinetic_energy": "Co 46%, O 29%, Ru 25%"}, {"frequency_cm-1": 365, "symmetry": "Ag", "relative_intensity": null, "raman_active": true, "kinetic_energy": "O 77%, Ru 22%"}, {"frequency_cm-1": 371, "symmetry": "Bg", "relative_intensity": null, "raman_active": true, "kinetic_energy": "O 90%"}, {"frequency_cm-1": 376, "symmetry": "Ag", "relative_intensity": null, "raman_active": true, "kinetic_energy": "O 93%"}, {"frequency_cm-1": 407, "symmetry": "Bu (⊥ b)", "relative_intensity": 2, "raman_active": false, "kinetic_energy": "O 93%"}, {"frequency_cm-1": 409, "symmetry": "Au (∥ b)", "relative_intensity": 1, "raman_active": false, "kinetic_energy": "O 95%"}, {"frequency_cm-1": 442, "symmetry": "Bg", "relative_intensity": null, "raman_active": true, "kinetic_energy": "O 99%"}, {"frequency_cm-1": 444, "symmetry": "Au (∥ b)", "relative_intensity": 0, "raman_active": false, "kinetic_energy": "O 87%"}, {"frequency_cm-1": 450, "symmetry": "Ag", "relative_intensity": null, "raman_active": true, "kinetic_energy": "O 100%"}, {"frequency_cm-1": 451, "symmetry": "Bu (⊥ b)", "relative_intensity": 0, "raman_active": false, "kinetic_energy": "O 85%"}, {"frequency_cm-1": 497, "symmetry": "Bg", "relative_intensity": null, "raman_active": true, "kinetic_energy": "O 93%", "motion": "stretches Ru–O and Co–O"}, {"frequency_cm-1": 497, "symmetry": "Bu (⊥ b)", "relative_intensity": 100, "raman_active": false, "kinetic_energy": "O 69%, Co 28%", "motion": "stretches Co–O and Ru–O"}, {"frequency_cm-1": 500, "symmetry": "Ag", "relative_intensity": null, "raman_active": true, "kinetic_energy": "O 92%", "motion": "stretches Ru–O"}, {"frequency_cm-1": 538, "symmetry": "Ag", "relative_intensity": null, "raman_active": true, "kinetic_energy": "O 98%", "motion": "stretches Co–O and Ru–O"}, {"frequency_cm-1": 552, "symmetry": "Au (∥ b)", "relative_intensity": 37, "raman_active": false, "kinetic_energy": "O 72%, Co 22%", "motion": "stretches Co–O and Ru–O"}, {"frequency_cm-1": 553, "symmetry": "Bu (⊥ b)", "relative_intensity": 62, "raman_active": false, "kinetic_energy": "O 72%, Co 20%", "motion": "stretches Ru–O and Co–O"}, {"frequency_cm-1": 558, "symmetry": "Bg", "relative_intensity": null, "raman_active": true, "kinetic_energy": "O 92%", "motion": "stretches Ru–O and Co–O"}, {"frequency_cm-1": 568, "symmetry": "Ag", "relative_intensity": null, "raman_active": true, "kinetic_energy": "O 93%", "motion": "stretches Co–O"}, {"frequency_cm-1": 595, "symmetry": "Bu (⊥ b)", "relative_intensity": 50, "raman_active": false, "kinetic_energy": "O 93%", "motion": "stretches Co–O and Ru–O"}, {"frequency_cm-1": 598, "symmetry": "Au (∥ b)", "relative_intensity": 43, "raman_active": false, "kinetic_energy": "O 92%", "motion": "stretches Ru–O and Co–O"}, {"frequency_cm-1": 603, "symmetry": "Bu (⊥ b)", "relative_intensity": 14, "raman_active": false, "kinetic_energy": "O 83%", "motion": "stretches Co–O and Ru–O"}, {"frequency_cm-1": 640, "symmetry": "Ag", "relative_intensity": null, "raman_active": true, "kinetic_energy": "O 90%", "motion": "stretches Ru–O"}, {"frequency_cm-1": 673, "symmetry": "Bu (⊥ b)", "relative_intensity": 7, "raman_active": false, "kinetic_energy": "O 96%", "motion": "stretches Ru–O and Co–O"}, {"frequency_cm-1": 711, "symmetry": "Ag", "relative_intensity": null, "raman_active": true, "kinetic_energy": "O 97%", "motion": "stretches Ru–O and Co–O"}]}, "structure": {"cell": {"a": 9.806, "b": 5.789, "c": 10.046, "beta": 110.58}, "sites": [["Ba", "4i", 0.1262, 0, 0.3892], ["Ba", "4i", 0.2915, 0, 0.8604], ["Co", "2a", 0, 0, 0], ["Co", "2d", 0, 0.5, 0.5], ["Ru", "4i", 0.4041, 0, 0.2301], ["O", "4i", 0.1944, 0, 0.1229], ["O", "4i", 0.3969, 0, 0.6305], ["O", "8j", 0.0536, 0.2588, 0.88], ["O", "8j", 0.1218, 0.2772, 0.6292]], "relaxed_in": "r²SCAN+U (U = 2.3 eV on Co)", "starting_structure": "a guess, made by putting other elements into another crystal's structure, and relaxing or resizing it with learned potentials"}, "ground_state": {"method": "r²SCAN+U", "program": "dft", "energy_above_hull_meV_per_atom": 0, "magnetic_order": "antiferromagnetic", "kind_of_order_is_decided_in_this_method": false}, "notes_on_the_results": {"notes": ["The Born charges, as means over directions and each element's atoms, are 2.94 for Ba, 3.43 for Co, 5.55 for Ru and −2.48 for O. A line's dipole needn't follow from the mean Born charges, since their principal values run from 2.33 to 3.34 for Ba, from 0.64 to 7.73 for Co, from 4.42 to 7.49 for Ru and from −5.09 to −1.23 for O.", "The remaining notes are on the crystal's structure and ground state.", "The crystal's relaxation began in space group R-3m with 20 atoms in the primitive cell, and didn't keep that symmetry.", "The magnetic order is undecided, since the states that were compared may fill their orbitals differently.", "Against the structure on which the magnetic orders were first compared, the lowest one's relaxation strains the crystal by up to 2.3% and shifts atoms by up to 0.18 Å.", "The crystal has moments on Ru, which has no U, and in our tests on such compounds the gap in r²SCAN+U was typically a third of HSE06's.", "The ground state leaves out spin–orbit coupling, which is strong on Ru, and can change or remove the moments, and with them the order and any gap."]}, "run_times": {"this_property": ["r²SCAN+U finite-difference Γ-point phonons with their ground state (40 atoms, 48 k-points, spin-polarised): 33 min on 16 vCPUs (AMD EPYC).", "r²SCAN+U single point with Berry-phase polarisation, 37 runs (40 atoms, 112 k-points, spin-polarised): 51 s to 3.8 min each on 16 vCPUs (AMD EPYC), summing to 88 min.", "HSE06 single point (40 atoms, 16 k-points, spin-polarised): 28 min on 16 vCPUs (AMD EPYC).", "HSE06 DFPT permittivity and Born charges with their ground state (40 atoms, 16 k-points, further k-points of its own for the field's response, spin-polarised): 13 min on 32 vCPUs (AMD EPYC).", "Together these used 47 vCPU-hours."]}}